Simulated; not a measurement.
{"formula": "CeMo2SbO9", "space_group": "C2/c", "property": "refractive index and optical absorption", "method": {"name": "r²SCAN+U by independent particles, moved to HSE06's gap, without excitons, local fields, phonons or spin–orbit coupling", "program": "dft", "known_error": "We have no test on magnets, and in our tests on 54 other crystals with direct gaps over 1.2 eV, it missed the refractive index measured below the gap by 3% on average."}, "notes": ["Spin–orbit coupling, which is left out, splits a partly filled f shell, and may change the gap and this spectrum markedly.", "The onsets share the error of HSE06's gap. We have no test on such magnets, and in our tests on 44 magnetic insulators of 3d metals HSE06 missed the measured gap by 0.7 eV on average.", "Coordinates of k are in the reciprocal axes of the conventional cell.", "The remaining notes are on the crystal's structure and ground state.", "In our tests on UO₂, CeO₂ and CeF₃, the gap in r²SCAN+U was about 1 to 3 eV too narrow (against the measured gaps in Chen and Kaltsoyannis, J. Phys. Chem. C 126, 11426, 2022; Lukens et al., Chemical Science, 2023; and Itoh et al., Journal of Luminescence, 2009).", "r²SCAN+U can choose the wrong magnetic order, or give one to a crystal that really has none."], "caution": "Some of these results are doubtful; see the notes after them.", "values": {"refractive_index_at_long_wavelengths": 1.95, "electronic_permittivity": 3.82, "refractive_index_at_589_nm": 2.01, "refractive_index_at_589_nm_by_polarisation": {"along b": 1.99, "nearly perpendicular to the ab plane": 2.0, "at 9° from a": 2.03}, "birefringence_at_long_wavelengths": 0.026, "birefringence_at_589_nm": 0.032, "abbe_number": 22, "onset_of_direct_absorption_at_1_per_μm_eV": 2.86, "onset_above_band_gap_eV": 0.11, "onset_of_direct_absorption_at_10_per_μm_eV": 5.28, "direct_absorption_at_589_nm_per_μm": 0, "efficiency_of_an_ideal_solar_cell_0.5_μm_thick_by_direct_absorption_percent": 5.4}, "structure": {"cell": {"a": 13.158, "b": 14.568, "c": 10.949, "beta": 123.57}, "sites": [["Ce", "4e", 0, 0.124, 0.25], ["Ce", "4e", 0, 0.6754, 0.25], ["Mo", "8f", 0.1543, 0.1058, 0.0284], ["Mo", "8f", 0.2488, 0.186, 0.6984], ["Sb", "8f", 0.134, 0.4864, 0.5369], ["O", "8f", 0.0178, 0.443, 0.5986], ["O", "8f", 0.0773, 0.0181, 0.9027], ["O", "8f", 0.0848, 0.2107, 0.9424], ["O", "8f", 0.1224, 0.2634, 0.2796], ["O", "8f", 0.1438, 0.0874, 0.1808], ["O", "8f", 0.1431, 0.1609, 0.5137], ["O", "8f", 0.1831, 0.2637, 0.7582], ["O", "8f", 0.1918, 0.4076, 0.9292], ["O", "8f", 0.2049, 0.4209, 0.1971]], "relaxed_in": "r²SCAN+U (U = 1 eV on Ce and 2.7 eV on Mo)", "starting_structure": "a calculated one from the Materials Project"}, "ground_state": {"method": "r²SCAN+U", "program": "dft", "energy_above_hull_meV_per_atom": 11, "magnetic_order": "ferromagnetic", "kind_of_order_is_decided_in_this_method": false}, "notes_on_the_results": {"notes": ["Every transition is moved up by 1.53 eV, which makes the least direct gap 2.76 eV, as in HSE06. That is also its band gap, to within 0.02 eV.", "The transition across r²SCAN+U's least direct gap, at a point near k = (0.47, 0.07, 0.16), is forbidden or nearly so: its Kane energy 2|p|²/m is under 0.01 eV. The first transition at that point whose mean Kane energy is 1 eV or more lies 2.92 eV higher.", "Some polarisation reaches 1 per μm at 2.82 eV, and at 3.05 eV all of them do, a spread of 0.22 eV. The first polarisation lies at 10° from a and the last along b, 90° apart.", "Up to 10 eV, the mean ε₂, smoothed by 0.1 eV, has peaks of 0.38 at 3.2 eV and 5.9 at 6.6 eV.", "Sunlight (AM1.5G) offers 3.5 mA/cm² above the band gap of 2.75 eV, of which a film 500 nm thick on a mirror, with no reflection at its front, absorbs 2.4. With only the radiative loss of a perfect absorber with that gap, a film's efficiency would be 5.4%. That is as uncertain as the absorption near the edge.", "The shift exceeds the gap that it corrects, so the strength of the absorption near the edge is uncertain. Where that absorption is strong, the index is uncertain too, even at long wavelengths. In a magnet one shift for all transitions is crude, and those within an ion's own shell, which colour many such crystals, are missing. If p, d or f levels of Sb form a band edge, spin–orbit coupling mixes them, which can brighten a weak or forbidden transition, though not one that parity forbids, and can shrink the spread between polarisations. r²SCAN+U misplaces the f levels of Ce, so the transitions from or to them are unreliable.", "The remaining notes are on the crystal's structure and ground state.", "The magnetic order is undecided, since the lowest states are too close to rank with confidence."]}, "run_times": {"this_property": ["HSE06 single point with band energies (52 atoms, 2×2×2 k-mesh, bands at 2 k-points, spin-polarised): 46 min on 32 vCPUs (AMD EPYC).", "r²SCAN+U single point with independent-particle optics, 2 runs (52 atoms, 48 k-points, spin-polarised): 6.8 min (1 k-point for the optics, 157 empty bands) and 44 min (264 empty bands, k·p interpolation between the k-points) on 16 vCPUs (AMD EPYC).", "Together these used 38 vCPU-hours."]}}